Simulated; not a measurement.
{"formula": "Na3CuO3", "space_group": "P4_2/mnm", "property": "effective masses", "method": {"name": "r²SCAN without spin–orbit coupling or phonons, as the bare bands' conductivity masses, averaged over each edge's carriers at 300 K", "program": "The DFT code and BoltzTraP2 26.3.1"}, "notes": ["A carrier's mass is the harmonic mean over directions.", "The distance to the next band is the least at one k-point, among the states within 0.1 eV of the edge.", "Values are capped at 50 mₑ. A heavier mass is only rough, and the interpolation's noise can make it far too light.", "The remaining notes are on the crystal's structure and ground state.", "In our tests on oxides and fluorides of Cu or Ag that is beyond divalent, the gap in r²SCAN was typically 45 to 65% narrower than HSE06's, which may itself be too wide."], "caution": "Some of these results are doubtful; see the notes after them.", "values": {"electron_mass_mₑ": 6.9, "electron_masses_by_direction_mₑ": {"in the ab plane": 4.7, "along c": "over 50"}, "electron_density_of_states_mass_mₑ": 13, "effective_density_of_conduction_states_at_300_K_per_cm3": 1.2e+21, "conduction_bottom_at": "A", "distance_to_the_next_conduction_band_eV": 0.0, "hole_mass_mₑ": 18, "hole_masses_by_direction_mₑ": {"in the ab plane": 16, "along c": 23}, "hole_density_of_states_mass_mₑ": 18, "effective_density_of_valence_states_at_300_K_per_cm3": 1.9e+21, "valence_top_at": "A", "distance_to_the_next_valence_band_eV": 0.0}, "structure": {"cell": {"a": 9.126, "c": 4.421}, "sites": [["Na", "4f", 0.1498, 0.1498, 0], ["Na", "8i", 0.1269, 0.6287, 0], ["Cu", "4f", 0.3905, 0.3905, 0], ["O", "4g", 0.405, 0.595, 0], ["O", "8i", 0.1916, 0.3942, 0]], "relaxed_in": "r²SCAN", "starting_structure": "a calculated one from the Materials Project"}, "ground_state": {"method": "r²SCAN", "program": "dft", "energy_above_hull_meV_per_atom": 17, "magnetic_order": "none"}, "notes_on_the_results": {"notes": ["Electrons, whose edge lies at A: 4.65 mₑ in the ab plane and 240 along c, with a harmonic mean of 6.91. Their density-of-states mass, with all bands and valleys, is 12.8 mₑ. Two bands meet at the edge, to within 5 meV.", "Two bands meet at the valence top, to within 5 meV.", "The gap of these bands, 1.53 eV, is well under HSE06's with spin–orbit coupling, 2.78, but HSE06 can overstate the gaps of such compounds, so either may be the nearer.", "The remaining notes are on the crystal's structure and ground state.", "The crystal lies 17 meV per atom above another structure of this formula, one from the Materials Project in space group Cmce."], "on_the_method": {"known_error": "We have no test on bands as narrow as its electrons' and holes', whose masses depend strongly on the functional, and whose real carriers often hop as small polarons."}}, "run_times": {"this_property": ["r²SCAN single point with band energies, 5 runs (28 atoms, 24 k-points): from 11 s (bands at 27 k-points) to 45 s (bands at 320 k-points) on 16 vCPUs (Intel Xeon), summing to 2.1 min.", "r²SCAN single point with band energies (28 atoms, 24 k-points, bands at 1 k-point): 9 s on 4 vCPUs (Intel Xeon).", "BoltzTraP2, band interpolation and Boltzmann transport (28 atoms, 14 bands, 158 irreducible k-points): 7 s on 4 vCPUs (AMD EPYC).", "Together these used 34 vCPU-minutes."]}}